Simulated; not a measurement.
{"formula": "Ni2RhIr", "space_group": "Pmm2", "property": "electric field gradients and quadrupole couplings", "method": {"name": "r²SCAN", "program": "our DFT code", "known_error": "These runs use our DFT code's usual PAW data, as the ground state did."}, "notes": ["The gradients are for atoms at rest. Vzz is the tensor's principal value of largest size. A coupling is the size of eQVzz/h, for the isotope's tabulated quadrupole moment Q (Stone, IAEA, INDC(NDS)-0833, 2021). A site's number counts its element's sites in the structure's order.", "Spin–orbit coupling is left out, which can move the gradients at and beside Ir. In our tests it moved some heavy elements' by next to nothing, and Bi's in Bi₂Se₃ by over half.", "The gradients are those of the magnetic state, whose order, uneven filling of the orbitals or slight distortion can give a site a gradient or an asymmetry that the structure's symmetry forbids. Where it makes a site's atoms differ, the largest is given. An NQR line leaves out the hyperfine field of that order, which would split it.", "The remaining notes are on the crystal's structure and ground state.", "r²SCAN can give a metal moments that are too large, or that the real one lacks, and can choose the wrong order."], "caution": "Some of these results are doubtful; see the notes after them.", "structure": {"cell": {"a": 2.645, "b": 3.669, "c": 5.118}, "sites": [["Ni", "1a", 0, 0, 0], ["Ni", "1d", 0.5, 0.5, 0.2398], ["Rh", "1a", 0, 0, 0.4914], ["Ir", "1d", 0.5, 0.5, 0.7534]], "relaxed_in": "r²SCAN", "starting_structure": "a calculated one from the Alexandria database"}, "values": {"sites": {"Ni1": {"Vzz_1e21_V_per_m2": 1.96, "asymmetry": 0.61, "isotope": "61Ni", "quadrupole_coupling_size_MHz": 7.67, "highest_NQR_line_MHz": 4.06}, "Ni2": {"Vzz_1e21_V_per_m2": 2.94, "asymmetry": 0.88, "isotope": "61Ni", "quadrupole_coupling_size_MHz": 11.5, "highest_NQR_line_MHz": 6.46}, "Rh": {"Vzz_1e21_V_per_m2": 0.97, "asymmetry": 0.58}, "Ir": {"Vzz_1e21_V_per_m2": 6.03, "asymmetry": 0.66, "Vzz_axis": "along b", "isotope": "191Ir", "quadrupole_coupling_size_MHz": 119, "highest_NQR_line_MHz": 63.7}}}, "ground_state": {"method": "r²SCAN", "program": "our DFT code", "energy_above_hull_meV_per_atom": 52, "magnetic_order": "antiferromagnetic"}, "notes_on_the_results": {"notes": ["By Löwdin's projections in our DFT code, Ir's d orbitals hold 7.93 electrons, and dxy + dx²−y² − (dxz + dyz)/2 − dz² is +0.01, with z along the axis of Vzz. These counts move charge from anions to cations, so they compare only between sites with like neighbours, and to about 0.03 electron. A positive imbalance makes Vzz more positive, but uneven p orbitals, which aren't counted, often outweigh it.", "The gradient at Ir is less sure than the known error says.", "The gradient at Ni1 and Ni2 is less sure than the known error says. In our repeats of gradients over 0.3 × 10²¹ V/m² that passed our other checks, our DFT code's and VASP's sizes differed by over a quarter at 17 of 48 sites of Ni, against 4% of the sites of most other elements.", "At Ni1, Ni2 and Rh, a coarser mesh of k-points may change the gradient by up to a quarter, or by 0.04 × 10²¹ V/m² where it is small.", "Where the asymmetry is near 1, Vzz's sign and axis say little."]}, "run_times": {"this_property": ["Our DFT code, r²SCAN single point with electric field gradients (8 atoms, 3,960 k-points, spin-polarised): 1.8 min on 16 vCPUs (Intel Xeon).", "Our DFT code, r²SCAN single point with electric field gradients on a coarser k-mesh as a check (8 atoms, 1,900 k-points, spin-polarised): 79 s on 16 vCPUs (Intel Xeon).", "Our DFT code, r²SCAN single point (8 atoms, 2,128 k-points, spin-polarised): 8.0 min on 16 vCPUs (Intel Xeon).", "Together these used 3.0 vCPU-hours."]}}